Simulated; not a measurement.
{"formula": "VFe14Ga", "space_group": "Cmmm", "property": "orbital make-up of the electronic states", "method": {"name": "r²SCAN, with Löwdin's projections of the states", "program": "our DFT code", "known_error": "In our tests on 61 crystals, our DFT code and VASP agreed within 0.05 eV on a centre and 1 point on a share nine times in ten, but another choice of orbitals often changes a share by 10 to 60% of itself, and typically moves a centre by 0.1 eV, or by 0.3 for an early metal's d and 0.7 for a metal's p."}, "notes": ["Our DFT code projects the states on free atoms' orbitals, made orthogonal by Löwdin's method, and our own script averages over energy, so counts and shares are approximate.", "A shell's centre is the mean energy of the middle 80% of its filled states, over all its element's atoms, and its marks are the means around their 10% and 90% points. Its count includes its share of the bonds, so a formally empty shell has one too.", "Energies are from the Fermi level, and states are counted down to −12 eV, or −17 for V 3d, Ga 4s and Ga 4p. A shell may have gaps between its marks, so its centre is a mean and needn't be a level. Weight in a distant band can pull a mark far out, and the centre too.", "Densities of states are of both spins, and are converged to about 5%, except beside narrow peaks and in dips. Those at the Fermi level are averaged over about 0.1 eV, so beside a steep edge they take in its tail.", "The rest of the states lies in shells that aren't named, such as most elements' outer s, or in no orbital, as between the atoms. Most metals' empty p shells aren't projected on, so their neighbours' counts and shares take in part of that weight.", "The remaining notes are on the crystal's structure and ground state.", "r²SCAN puts the magnetic metals Cr, Fe and Co too low in energy beside many of their compounds, so one that has been made can seem unstable, most of all where that element is among its competing phases.", "r²SCAN can give a metal moments that are too large, or that the real one lacks, and can choose the wrong order."], "values": {"filled_shells": {"V 3d": {"electrons_per_atom": 3.9, "centre_eV": -2.59, "lower_mark_eV": -4.4, "upper_mark_eV": -1.0}, "Fe 3d": {"electrons_per_atom": 6.8, "centre_eV": -2.46, "lower_mark_eV": -4.5, "upper_mark_eV": -0.8}, "Ga 4s": {"electrons_per_atom": 1.3, "centre_eV": -7.85, "lower_mark_eV": -9.4, "upper_mark_eV": -3.1}, "Ga 4p": {"electrons_per_atom": 3.0, "centre_eV": -3.89, "lower_mark_eV": -6.4, "upper_mark_eV": -1.0}}, "states_at_the_fermi_level_per_eV_per_atom": 0.47, "mean_states_per_eV_per_atom_in_ranges_from_the_fermi_level": {"−1.5 to 0 eV": 1.21, "−0.3 to 0 eV": 0.59, "0 to 0.3 eV": 0.5, "0 to 1.5 eV": 0.61}, "shares_at_the_fermi_level_percent": {"Fe 3d": 76, "V 3d": 5, "Ga 4p": 4, "the rest": 15}, "states_at_the_fermi_level_per_eV_per_atom_of_its_element": {"V 3d": 0.4, "Fe 3d": 0.41, "Ga 4s": 0.024, "Ga 4p": 0.27}}, "structure": {"cell": {"a": 5.825, "b": 8.094, "c": 8.091}, "sites": [["V", "2a", 0, 0, 0], ["Fe", "2c", 0.5, 0, 0.5], ["Fe", "2d", 0, 0, 0.5], ["Fe", "4e", 0.25, 0.25, 0], ["Fe", "4f", 0.25, 0.25, 0.5], ["Fe", "8n", 0, 0.2524, 0.2501], ["Fe", "8o", 0.2464, 0, 0.2543], ["Ga", "2b", 0.5, 0, 0]], "relaxed_in": "r²SCAN", "starting_structure": "a calculated one from the Alexandria database"}, "ground_state": {"method": "r²SCAN", "program": "our DFT code", "energy_above_hull_meV_per_atom": 11, "magnetic_order": "ferrimagnetic"}, "notes_on_the_results": {"notes": ["Within 1.5 eV of the Fermi level the density of states, per eV and atom and averaged over about 0.1 eV, is highest (1.69) at −1.40 eV. Within 1.5 eV of the Fermi level it is lowest (0.38) at +0.40 eV."]}, "run_times": {"this_property": ["Our DFT code, r²SCAN single point with density of states (16 atoms, 320 k-points, 1,568-point k-mesh for the density of states, spin-polarised): 2.0 min on 16 vCPUs (AMD EPYC)."]}}